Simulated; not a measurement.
{"formula": "Sc8C4N", "space_group": "R-3m", "property": "surface energy and work function", "of": {"face": "(0 1 -1 2)", "terminations": ["2 Sc, with C2N at 0.08 Å beneath it as cut", "Sc, with Sc2C2 at 0.10 Å beneath it as cut"]}, "method": {"name": "r²SCAN on a slab", "program": "dft", "known_error": "In our r²SCAN tests on four faces of Fe and Ni, work functions were 0.25 to 1.0 eV too low, and Fe's mean surface energy matched measurement; other magnets' are untested."}, "notes": ["The slab was started in the crystal's magnetic order, and no other was tried at the face.", "The surface stress is rough: in our test on one face of a metal, it went from 0.8 to 1.9 N/m with the mesh and the thickness.", "The cut breaks 36.4 Sc–Sc (3.06 to 3.57 Å), 9.1 Sc–C (2.25 to 2.35 Å) and 2.3 Sc–N (2.34 Å) bonds per nm², for the two new faces together.", "The slab's two sides differ, so its energy and stress are their means, and any pair of numbers is in the order of the terminations.", "The slab is bare and stoichiometric. A learned potential (PET-OMat) chose its cut and starting positions, from which r²SCAN relaxed it, with its middle held. A reconstruction may have been missed, and no other thickness was tried.", "The remaining notes are on the crystal's structure and ground state.", "r²SCAN can give a metal moments that are too large, or that the real one lacks, and can choose the wrong order."], "structure": {"cell": {"a": 6.624, "c": 16.251}, "sites": [["Sc", "6c", 0, 0, 0.2607], ["Sc", "18h", 0.1608, 0.8392, 0.589], ["C", "3a", 0, 0, 0], ["C", "9e", 0.5, 0, 0], ["N", "3b", 0, 0, 0.5]], "relaxed_in": "r²SCAN", "starting_structure": "a calculated one from the Alexandria database", "slab": {"atoms": 39, "thickness_A": 14.1, "surface_cell": {"a": 6.63, "b": 6.62, "gamma": 90.0}}}, "values": {"mean_surface_energy_J_per_m2": 1.18, "work_function_eV": [3.13, 3.16], "mean_tensile_surface_stress_averaged_over_directions_N_per_m": 1.7, "outer_atoms_move_out_from_slab_middle_A": [{"Sc": -0.06}, {"Sc": 0.12}]}, "ground_state": {"method": "r²SCAN", "program": "dft", "energy_above_hull_meV_per_atom": 36, "magnetic_order": "ferromagnetic", "kind_of_order_is_decided_in_this_method": false}, "run_times": {"this_property": ["The learned potential PET-OMat, first guess at the structure, which DFT may not use (13 atoms): 8 s on 4 vCPUs (AMD EPYC).", "The learned potential PET-OMat, screening and relaxations of candidate slabs, 3 runs (at most 96 atoms): from 71 s (1 face) to 3.2 min (13 faces) on 16 vCPUs (AMD EPYC), summing to 6.6 min.", "r²SCAN relaxation in a fixed cell, 4 runs (spin-polarised, cell with vacuum, 6 steps): from 54 s (26 atoms, 36 k-points) to 4.6 min (52 atoms, 24 k-points) on 16 vCPUs (AMD EPYC), summing to 10 min.", "r²SCAN single point, 8 runs (spin-polarised): from 55 s (13 atoms, 972 k-points) to 3.6 min (26 atoms, 540 k-points) on 16 vCPUs (AMD EPYC), summing to 17 min.", "Together these used 9.0 vCPU-hours.", "These runs were for 4 cuts of its faces together."]}}